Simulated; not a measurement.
{"formula": "Mg2Pd9Sn", "space_group": "P4/mmm", "property": "optical response and colour of a metal", "method": {"name": "r²SCAN", "program": "dft", "known_error": "In our tests on 21 metals, its reflectance near 633 nm missed the measured one by 4 percentage points in the median, but by 19 to 28 in copper, TiN and AuAl₂, and in an earlier test by 38 in VN."}, "notes": ["The spectrum is that of independent particles, without local fields or spin–orbit coupling. The free electrons' damping isn't calculated, but taken as 0.1 eV. The transitions between bands are smeared by 0.1 eV, and their lifetimes, which would smooth peaks and dips, are left out.", "A reflectance is a flat surface's at normal incidence, and the colour is that of its mirror reflection in daylight. They and ε are means over polarisations. The film is free-standing and has that mean ε, and the sunlight is AM1.5G. The sphere is far smaller than the wavelength, and a value for a range is a mean over photon energy.", "The lowest plasmon is taken as the first energy at which ε₁ rises through zero with an ε₂ under 2, or under 5 if that zero is sharp."], "values": {"unscreened_plasma_energy_of_free_electrons_eV": 4.05, "least_unscreened_plasma_energy_over_polarisations_eV": 3.59, "polarisation_of_plasmon_and_onset": "across c", "lowest_plasmon_eV": null, "interband_onset_eV": null, "reflectance_percent": {"450 nm": 62, "550 nm": 61, "633 nm": 63, "650 nm": 63}, "permittivity_at_633_nm": {"ε1": -8.0, "ε2": 23}, "interband_ε2": {"0.5 eV": 113, "0.75 eV": 71, "1 eV": 37, "1.25 eV": 26, "1.5 eV": 26, "2 eV": 22, "3 eV": 11, "5 eV": 5.3}, "plasmonic_quality_−ε1/ε2_at_633_nm": 0.34, "colour_CIELAB": {"L*": 83, "a*": 1, "b*": 0, "C*": 1}, "sunlight_absorbed_by_an_opaque_piece_percent": 34, "daylight_through_a_10_nm_film_percent": 21, "width_of_hyperbolic_range_eV": 0.0, "absorption_of_a_small_sphere_in_water_um2_per_um3": {"400 to 700 nm": 16, "700 to 1350 nm": 4.8}, "mean_interband_ε2_from_800_to_2500_nm": 50}, "structure": {"cell": {"a": 3.975, "c": 11.756}, "sites": [["Mg", "2g", 0, 0, 0.3357], ["Pd", "1c", 0.5, 0.5, 0], ["Pd", "2e", 0, 0.5, 0.5], ["Pd", "2h", 0.5, 0.5, 0.3353], ["Pd", "4i", 0, 0.5, 0.1692], ["Sn", "1a", 0, 0, 0]], "relaxed_in": "r²SCAN", "starting_structure": "a calculated one from the Alexandria database"}, "ground_state": {"method": "r²SCAN", "program": "dft", "energy_above_hull_meV_per_atom": 15, "magnetic_order": "none"}, "notes_on_the_results": {"notes": ["The free electrons' plasma energy is 4.05 eV (4.3 across c and 3.6 along c). The plasmon is given for light polarised across c, where the crystal conducts best. That polarisation's ε₁ first rises through zero at 7.28 eV, but with an ε₂ of 2.7 that is too damped to count as a plasmon. With such a loss a zero counts only if its width is under a fifth of its energy, and this one's width is 4.06 eV. That polarisation has no plasmon up to 24 eV.", "For light polarised across c, the ε₂ of the transitions between bands is already over 1 at 0.3 eV, the lowest energy that is looked at, so no onset is given.", "At 633 nm, depending on the polarisation, it reflects 62% across c and 65% along c, a contrast of 3 points.", "The absorption of a small sphere of it in water has no strong, clear peak between 0.5 and 5 eV, but rises to 92 μm² per μm³ by 5 eV. The sphere's plasmon needs ε₁ near −3.5 and a small ε₂.", "From 0.41 eV to 0.49 eV, ε₁ is negative for one polarisation and positive for another. But to count as hyperbolic it has to be larger in size than ε₂ in both, and no such range is 0.05 eV wide. Within that stretch it comes nearest at 0.44 eV, where ε is −47 + 110i across c and 4.9 + 160i along c."]}, "run_times": {"this_property": ["r²SCAN single point with independent-particle optics (12 atoms, 324 k-points, 162-point k-mesh for the optics, 202 bands, k·p interpolation between the k-points): 4.8 min on 4 vCPUs (Intel Xeon)."]}}